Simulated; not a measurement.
{"property": "capture of carriers at a defect's level", "host": "crystalline InGaZnO₄, with Ga and Zn ordered in rows", "formula": "InGaZnO4", "space_group": "P2/m", "defect": "Sn on a site of Ga next to a vacancy of O", "symbol": "Sn_Ga–v_O", "level": "(+3/+2)", "lies_on": "site 1 of O's 4 kinds (2 Ga and 2 Zn at a mean 1.99 Å in the crystal)", "method": "Every value is calculated by DFT, and not measured, in our plane-wave PAW DFT code. Each is under its method's name: the screened hybrid HSE06; DD-r²SCAN, which is r²SCAN with a share of 1/ε∞ = 0.247 of unscreened exact exchange; the middle-range hybrid HISS; or plain r²SCAN, whose gap is too narrow. The cell has 168 sites, on r²SCAN's lattice, with one mean-value k-point and smooth cutoffs centred on 510 eV (HSE06 and HISS) and 540 eV (DD-r²SCAN and r²SCAN). Each charge's start came from a search of many sites, shapes and spins in r²SCAN and HSE06, on an earlier build. HSE06 relaxed those starts. To find two states that a downhill path joins, one charge's structure is then given the other charge and relaxed. Each method relaxed both states at those spins, and followed each along the line through the minima, with closed shells kept unpolarised. Lower electronic states were searched for at both minima's structures, and not at the other points. The points take a looser SCF tolerance than the default, which moved a test's energy by under 0.2 meV. Where the carrier leaves its orbital on the defect, the difference of the two curves is extended as a straight line. Levels have Kumagai and Oba's correction (Phys. Rev. B 89, 195205), and count from that method's own band edges. The ions beyond the cell are added, as a second vibration that a point charge displaces, to the relaxation energies, Huang–Rhys factors, light, barriers and cross-sections. Cross-sections follow Alkauskas, Yan and Van de Walle (Phys. Rev. B 90, 075202), on each method's anharmonic curves. All take HSE06's electron–phonon coupling with the bands within 26 meV of the edge, uncorrected for the cell's charge, and a point charge's Sommerfeld factor at HSE06's harmonic mean mass. That analysis is by our own code. There is no spin–orbit coupling, dispersion term, vibrational entropy or narrowing of the gap by vibrations.", "lab_check": {"result": "This kind missed most of the marks that were set before it was compared with measurements. Only its levels passed. The figures are HSE06's, mostly for Si, Ge and GaN, and no gate oxide or silicon nitride was checked.", "levels": "Passed in HSE06 and DD-r²SCAN, and missed in the other two. 55 of 57 were found, and missed by 0.13 eV on average (10% of the gap), and by up to 0.67. DD-r²SCAN's missed by 0.13, HISS's by 0.18 and r²SCAN's by 0.28. Differences within a host missed by 0.14 eV, which is 90% of their mean size, though those over 0.2 eV had the right sign in 93% of pairs. The only three in oxides (Ga₂O₃ and ZnO) were all about 0.4 eV too shallow (34 to 71% of their depth). HSE06's gaps of GaN and AlN are 8% too narrow, and the other hybrids' 5 to 16% too wide. Oxides' gaps may be further off.", "relaxation_energies": "Missed. 20 were too large by 0.17 eV on average (53% of the measured mean), as an offset and not a factor, and the other hybrids' were larger still. In GaN about 0.07 eV of that comes from how the measured ones are defined. Changes within a host were good to 28%, and those over 0.1 eV had the right sign in 96% of pairs. Ten phonon energies were 37% too low, largely as they leave out the ions beyond the cell.", "light": "Missed. All 16 energies were too low, by 0.45 eV on average (17%; DD-r²SCAN's missed by 12% and HISS's by 11%) and by up to 1.3 in ZnO, though changes over 0.2 eV within a host all had the right sign. Ten widths in GaN were within 11% on average, but their order was unreliable.", "cross_sections": "Missed badly. 30 of 44 got a value. The 16 that release under three times their relaxation energy were off by a median factor of 10, and by up to 10⁵. The other 14 were off by a median factor of about 6,000, and by up to 10¹⁰ or more, nearly all too low, as were all 7 at attractive centres.", "barriers": "Missed. The cross-sections' own had a value for only 11, which missed by 0.02 eV on average, or as much as their size. Of the 16 classical barriers on the curves, 8 were under 0.1 eV, and the rest were 0.12 to 2.3 eV. So a high barrier or a small cross-section here doesn't show that the real capture is slow."}, "known_error": "A random sample, of 69 levels of 25 defects, was repeated in HSE06 in a cell about twice as large, at one k-point. In gaps over 2 eV the levels moved by 0.3% of the gap on average, the relaxation energies by 1.5% of their mean and the barriers by 5% of theirs. In narrower gaps those were 1.3%, 7% and 27%, the last mostly in a few cases. Cross-sections typically moved under twofold, but at worst by over 10⁵ (in Ge). By the later, fuller set of those repeats, about one in nine distances between the minima, and one in seven Huang–Rhys factors, moved by 10% or more. Searching 26 crossings in all coordinates changed their barriers by about 20% of their mean, and lowered 5 by over 0.1 eV. In a small cell, VASP's HSE06 repeated 172 sums of the two relaxation energies to 0.3% of their mean in the wider gaps, and to 0.5% in the narrower. In one more it ended in another electronic state, and was 55% higher. A barrier that rests on an extended curve is rough. Searching 61 defects again, with three times the random moves, found a lower state at 7 of their 183 stable charges (4%).", "definitions": "Q is the mass-weighted distance along the straight line from the higher charge's minimum (x = 0) to the lower's (x = 1). A charge's relaxation energy is its energy at the other's structure above its own minimum. Its phonon energy is from the cell's curvature along Q about that minimum, and its Huang–Rhys factor counts the phonons in its relaxation. A barrier on the curves is the least classical energy at which the two states meet, with the carrier at its band's edge. Tunnelling or a crossing off the line can make a real activation energy far lower, and a repulsive centre's field adds to it. Marcus's is (released − λ)²/4λ, for the mean relaxation energy λ, where the two are within twofold. A capture is inverted if it releases more than the final charge's relaxation energy. Light's energies are vertical ones, between the level and that band's edge. They're given where they lie in the gap and both charges keep the carrier on the defect, and don't show that it glows. A width is at half height, for a Gaussian. It takes one vibration along the line for all those in the cell, and so is narrower than they would give wherever soft and stiff ones both take part. A cross-section is for direct capture by many phonons alone, into one final structure, and is the coefficient over √(3kT/m), with the density-of-states mass. It leaves out capture through excited or hydrogen-like states, other vibrations, Auger capture and light, so a real one can be far larger. The carrier is taken to be in its band, though many oxides trap holes by themselves. A host's atom between the sites, with an empty site beside it, has sometimes just swung aside by about 1 Å, with its bonds whole. A small v is a vacancy.", "notes_with_values_in_HSE06_unless_they_name_another_method": ["Some of these results are doubtful; see the notes after them."], "band_gap_eV": {"HSE06": 3.02, "DD-r²SCAN": 4.08, "HISS": 4.04, "r²SCAN": 1.79}, "level_above_valence_band_eV": {"HSE06": 0.93, "DD-r²SCAN": 1.47, "HISS": 1.59, "r²SCAN": -0.06}, "distance_between_the_minima_u½Å": {"HSE06": 5.39, "DD-r²SCAN": 5.35, "HISS": 5.39, "r²SCAN": 5.42}, "longest_move_of_an_atom_Å": {"HSE06": 0.4, "DD-r²SCAN": 0.4, "HISS": 0.39, "r²SCAN": 0.4}, "part_of_each_relaxation_energy_from_ions_beyond_the_cell_eV": 0.26, "states": [{"charge": 3, "net_spin_μB": 0, "structure_in_HSE06": "One Sn lies on a 5-fold site of Ga, with 4 O at 1.93 to 2.00 Å. A 4-fold site of O is empty, 2.16 Å from the Sn.", "relaxation_energy_eV": {"HSE06": 1.24, "DD-r²SCAN": 1.34, "HISS": 1.46, "r²SCAN": 0.92}, "phonon_energy_meV": {"HSE06": 16, "DD-r²SCAN": 17, "HISS": 18, "r²SCAN": 15}, "Huang_Rhys_factor": {"HSE06": 63.0, "DD-r²SCAN": 67.0, "HISS": 71.0, "r²SCAN": 49.0}}, {"charge": 2, "net_spin_μB": 1, "structure_in_HSE06": "One Sn lies on a 5-fold site of Ga, with 4 O at 2.00 to 2.13 Å. A 4-fold site of O is empty, 1.76 Å from the Sn.", "relaxation_energy_eV": {"HSE06": 1.44, "DD-r²SCAN": 1.57, "HISS": 1.66, "r²SCAN": 1.3}, "phonon_energy_meV": {"HSE06": 21, "DD-r²SCAN": 22, "HISS": 23, "r²SCAN": 19}, "Huang_Rhys_factor": {"HSE06": 60.0, "DD-r²SCAN": 63.0, "HISS": 65.0, "r²SCAN": 58.0}}], "electron_capture": {"reaction": "Sn_Ga–v_O(+3) + e⁻ → Sn_Ga–v_O(+2)", "centre": "attractive", "energy_released_eV": {"HSE06": 2.09, "DD-r²SCAN": 2.61, "HISS": 2.46, "r²SCAN": 1.86}, "barrier_rests_on_an_extended_curve_in": "HSE06, DD-r²SCAN, HISS and r²SCAN", "barrier_on_the_curves_eV": {"HSE06": 0.09, "r²SCAN": 0.07}, "Marcus's_barrier_eV": {"HSE06": 0.1, "DD-r²SCAN": 0.23, "HISS": 0.13, "r²SCAN": 0.13}, "emitted_light_eV": {"HSE06": 0.65, "DD-r²SCAN": 1.04, "HISS": 0.8, "r²SCAN": 0.56}, "its_width_at_0_K_eV": {"HSE06": 0.42, "DD-r²SCAN": 0.45, "HISS": 0.45, "r²SCAN": 0.41}, "absorbed_light_that_frees_the_carrier_eV": {"DD-r²SCAN": 3.95, "HISS": 3.92}, "doubts_on_the_cross_section": "A value over 1.7e-13 cm² passes what s-wave scattering allows at 300 K, so it only shows that the capture is very fast.", "direct_multiphonon_cross_section_at_300_K_cm²": {"HSE06": 4.5e-13, "DD-r²SCAN": 1.6e-14, "HISS": 1.8e-13, "r²SCAN": 9.3e-13}, "its_range_among_the_hybrids_in_decades": 1.4, "in_HSE06": {"coupling_eV_per_u½Å": 0.091, "coupling_taken_at": "Sn_Ga–v_O(+2)", "Sommerfeld_factor_at_300_K": 21.0, "coefficient_at_300_K_cm³_per_s": 1.1e-05, "cross_section_cm²": {"150 K": 2.8e-13, "450 K": 5.9e-13}, "its_activation_energy_near_300_K_eV": 0.02}}, "hole_capture": {"reaction": "Sn_Ga–v_O(+2) + h⁺ → Sn_Ga–v_O(+3)", "centre": "repulsive", "energy_released_eV": {"HSE06": 0.93, "DD-r²SCAN": 1.47, "HISS": 1.59, "r²SCAN": -0.06}, "barrier_on_the_curves_eV": {"HSE06": 0.03, "DD-r²SCAN": 0.0, "HISS": 0.0}, "Marcus's_barrier_eV": {"HSE06": 0.03, "DD-r²SCAN": 0.0, "HISS": 0.0, "r²SCAN": 0.31}, "emitted_light_eV": {"DD-r²SCAN": 0.13, "HISS": 0.13}, "absorbed_light_that_frees_the_carrier_eV": {"HSE06": 2.37, "DD-r²SCAN": 3.05, "HISS": 3.25, "r²SCAN": 1.23}, "doubts_on_the_cross_section": "The coupling along the line is very weak, as it is where symmetry forbids it, so other vibrations, or a band just past the edge, may carry the capture. A point charge overstates the repulsion of so heavy or weakly screened a carrier.", "direct_multiphonon_cross_section_at_300_K_cm²": {"HSE06": 2e-23, "DD-r²SCAN": 5e-23, "HISS": 4.9e-23, "r²SCAN": "under 1e-24"}, "its_range_among_the_hybrids_in_decades": 0.4, "in_HSE06": {"coupling_eV_per_u½Å": 0.0006, "coupling_taken_at": "Sn_Ga–v_O(+3)", "Sommerfeld_factor_at_300_K": 1.3e-06, "coefficient_at_300_K_cm³_per_s": 1.6e-16, "cross_section_cm²": {"150 K": "under 1e-24", "450 K": 1.4e-22}, "its_activation_energy_near_300_K_eV": 0.14}}, "agreement_between_methods": {"the_level_lies": {"in the gap's lower half": "HSE06, DD-r²SCAN and HISS", "outside the gap": "r²SCAN"}, "the_lower_barrier_on_the_curves_is": {"the hole's": "HSE06, DD-r²SCAN and HISS", "the electron's": "r²SCAN"}, "the_electron's_capture_is": {"inverted": "HSE06, DD-r²SCAN, HISS and r²SCAN"}, "the_hole's_capture_is": {"not inverted": "HSE06 and r²SCAN", "inverted": "DD-r²SCAN and HISS"}, "range_of_λ_among_the_hybrids_as_percent_of_its_mean": 15}, "atoms_in_HSE06": {"orbital_that_takes_the_carrier": "By Löwdin's projections at x = 0.5 and one k-point, which can make like atoms differ, it has 39% on Sn1 (mostly p), 10% on O4 (mostly p) and 10% on O1 (mostly p), and 4% on the half of the atoms that is furthest from the defect.", "bonds_and_near_distances_that_change_most_Å_from_+3_to_+2": ["Zn2–Sn1 3.841 → 3.379", "Zn1–Sn1 3.808 → 3.366", "Ga1–Sn1 3.484 → 3.271", "Zn3–O4 2.269 → 2.095", "Zn4–O4 2.267 → 2.097", "In2–O1 2.386 → 2.244", "O1–In1 2.381 → 2.242", "Sn1–O4 2.000 → 2.132", "O1–Sn1 1.930 → 2.017"], "shortest_distances_between_a_vacancy's_neighbours_Å": ["Ga–Sn 3.48 → 3.27 (3.08 in the perfect crystal)", "Ga–Zn 3.52 → 3.49 (3.19 in the perfect crystal)", "Zn–Ga 3.52 → 3.49 (3.19 in the perfect crystal)", "Zn–Sn 3.81 → 3.37 (3.31 in the perfect crystal)", "Zn–Sn 3.84 → 3.38 (3.31 in the perfect crystal)", "Zn–Zn 3.81 → 3.63 (3.30 in the perfect crystal)"], "columns": "atom | place at x = 0, in Å from the defect's middle | move to x = 1, in Å | moments at x = 0 and 1, in μB | Bader charges likewise", "nearest_atoms": ["Sn1 | -0.92 -0.54 0.15 | 0.35 0.20 0.02 | 0.00 0.38 | 2.41 1.92", "O1 | -0.60 -0.35 2.04 | -0.09 -0.05 0.14 | 0.00 0.12 | -1.28 -1.29", "O2 | -2.47 0.62 -0.09 | 0.13 -0.02 0.03 | 0.00 0.03 | -1.30 -1.32", "O3 | -0.72 -2.46 -0.08 | 0.06 0.13 0.03 | 0.00 0.03 | -1.30 -1.32", "O4 | -0.48 -0.29 -1.79 | -0.07 -0.04 -0.18 | 0.00 0.12 | -1.30 -1.30", "Zn1 | 2.88 -0.52 0.26 | -0.10 0.04 -0.01 | 0.00 0.06 | 1.31 1.28", "Zn2 | 0.99 2.79 0.25 | -0.02 -0.12 0.00 | 0.00 0.05 | 1.31 1.28", "Ga1 | 1.03 0.60 -2.51 | -0.04 -0.03 -0.05 | 0.00 0.02 | 1.95 1.94", "O5 | 2.47 -0.38 -1.86 | -0.01 0.00 -0.05 | 0.00 0.02 | -1.33 -1.33", "O6 | 0.92 2.35 -1.88 | -0.02 -0.02 -0.04 | 0.00 0.02 | -1.33 -1.33", "Zn3 | -0.72 -2.45 -2.44 | 0.00 0.09 0.01 | 0.00 0.00 | 1.35 1.36", "Zn4 | -2.47 0.60 -2.44 | 0.07 -0.04 0.01 | 0.00 0.00 | 1.35 1.36", "In1 | -2.38 0.60 3.30 | 0.00 -0.02 -0.01 | 0.00 0.01 | 1.99 1.99", "In2 | -0.68 -2.36 3.33 | -0.02 0.02 -0.02 | 0.00 0.01 | 1.99 1.99"]}, "curves_in_HSE06": {"columns": "x | Q in u½Å | the cell's energy in eV above its own minimum, of Sn_Ga–v_O(+3) | of Sn_Ga–v_O(+2). Brackets mark a point that the curve leaves out, as one charge's electrons are changing their state there or before it, and a dash one that wasn't obtained.", "points": ["-1.65 | -8.87 | 2.620 | –", "-1.23 | -6.64 | 1.420 | –", "-0.81 | -4.38 | 0.602 | (2.350)", "-0.38 | -2.06 | 0.133 | (1.783)", "0.00 | 0.00 | 0.000 | 1.184", "0.25 | 1.35 | 0.060 | 0.739", "0.50 | 2.70 | 0.242 | 0.353", "0.75 | 4.04 | 0.551 | 0.093", "1.00 | 5.39 | 0.979 | 0.000", "1.31 | 7.06 | 1.647 | 0.150", "1.62 | 8.73 | (2.382) | 0.597", "1.95 | 10.53 | (3.168) | 1.381", "2.33 | 12.55 | – | 2.448"]}, "host_crystal": {"primitive_cell_Å": ["6.6346 0.0248 0.0275", "-1.6479 2.8543 0.0000", "1.6985 0.9806 8.6074"], "supercell_matrix": [[-2, -3, 1], [0, 3, -1], [-1, -3, -1]], "nearest_image_Å": 13.2, "means_over_directions_in_r²SCAN": {"optical_permittivity": 4.05, "static_permittivity": 11.9, "mean_longitudinal_optical_phonon_meV": 70}, "masses_of_one_band_and_valley_in_HSE06": {"electron": {"density_of_states": 0.25, "harmonic_mean": 0.25}, "hole": {"density_of_states": 2.1, "harmonic_mean": 1.7}}}, "notes_on_the_results": {"notes_with_values_in_HSE06_unless_they_name_another_method": ["This Sn_Ga–v_O(+3) lies 0.34 eV above the lowest that was found at that charge, which lies on site 2 of O's 4 kinds (1 Ga and 3 In at a mean 2.15 Å in the crystal). The level between the two charges' lowest states, which needs a change of site, is at 1.27 eV from the valence band's edge.", "Sn_Ga–v_O(+2) is never the lowest charge (a negative U), by at least 0.14 eV: +3 and +1 are equal at 1.13 eV from the valence band's edge, though their lowest states and its own aren't all on one kind of site.", "In the search for starts this pair at +3 and +2 lay above its separated parts at every Fermi level, so there it isn't bound, and would last only while they can't move.", "In r²SCAN the level lies outside the gap, so one of the two charges would give up its carrier to a band.", "In r²SCAN the curves leave out one or more points at or between the minima, from where the energy or slope breaks from their trend, so barriers beyond that are less sure."]}, "run_times": ["HSE06 relaxation and search for lower electronic states in our DFT code, 4 runs (167 atoms): 27 to 32 s each on one H200.", "HSE06 in our DFT code: both charges' relaxations, the points of both curves, and the searches for lower electronic states (167 atoms): 179 s on one H200.", "HSE06 relaxation of the perfect supercell, and band edges in the primitive cell, in our DFT code (168 atoms): 20 s on one H200.", "HSE06 electron–phonon couplings with the band edges in our DFT code (167 atoms): 132 s on one H200.", "DD-r²SCAN in our DFT code: both charges' relaxations, the points of both curves, and the searches for lower electronic states (167 atoms): 259 s on one H200.", "DD-r²SCAN relaxation of the perfect supercell, and band edges in the primitive cell, in our DFT code (168 atoms): 27 s on one H200.", "HISS in our DFT code: both charges' relaxations, the points of both curves, and the searches for lower electronic states (167 atoms): 224 s on one H200.", "HISS relaxation of the perfect supercell, and band edges in the primitive cell, in our DFT code (168 atoms): 41 s on one H200.", "r²SCAN in our DFT code: both charges' relaxations, the points of both curves, and the searches for lower electronic states (167 atoms): 929 s on 32 vCPUs (AMD EPYC).", "r²SCAN relaxation of the perfect supercell, and band edges in the primitive cell, in our DFT code (168 atoms): 18 s on 32 vCPUs (AMD EPYC)."]}